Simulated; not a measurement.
{"formula": "Gd6NpO12", "space_group": "R-3", "property": "electric field gradients and quadrupole couplings", "method": {"name": "r²SCAN+U (U = 1 eV on Np)", "program": "dft", "known_error": "In our tests on 74 crystals, none a known magnet or with a U, 83 quadrupole couplings lay typically 10% from the measured ones, but small ones can be far off, and in four salts with nearly degenerate d orbitals Fe's Mössbauer splittings were mostly 1.6 to 3 times too large."}, "notes": ["The gradients are for atoms at rest. Vzz is the tensor's principal value of largest size. A coupling is the size of eQVzz/h, for the isotope's tabulated quadrupole moment Q (Stone, IAEA, INDC(NDS)-0833, 2021). A site's number counts its element's sites in the structure's order.", "Spin–orbit coupling is left out, which can move the gradients at and beside Gd and Np. In our tests it moved some heavy elements' by next to nothing, and Bi's in Bi₂Se₃ by over half.", "The gradient at Gd is less sure than the known error says: in our tests on three metals, Gd's was 0.4 to 1.6 times the measured one.", "The gradients are those of the magnetic state, whose order, uneven filling of the orbitals or slight distortion can give a site a gradient or an asymmetry that the structure's symmetry forbids. Where it makes a site's atoms differ, the largest is given. An NQR line leaves out the hyperfine field of that order, which would split it.", "The remaining notes are on the crystal's structure and ground state.", "The ground state's moments on neptunium are the spins alone, without the orbital moments that spin–orbit coupling brings. The real moments on neptunium, and their order, may be quite different, or they may vanish.", "With spin–orbit coupling a gap in r²SCAN+U is usually too narrow, so it needn't be nearer the real one than the gap without.", "r²SCAN+U can choose the wrong magnetic order, or give one to a crystal that really has none."], "caution": "The crystal's structure or ground state is in some doubt; see the notes after the results.", "structure": {"cell": {"a": 10.045, "c": 9.532}, "sites": [["Gd", "18f", 0.0406, 0.2529, 0.6428], ["Np", "3a", 0, 0, 0], ["O", "18f", 0.0325, 0.2224, 0.3997], ["O", "18f", 0.0389, 0.1937, 0.8885]], "relaxed_in": "r²SCAN+U (U = 1 eV on Np)", "starting_structure": "a guess, made by putting other elements into another crystal's structure, and relaxing or resizing it with learned potentials"}, "values": {"sites": {"Gd": {"Vzz_1e21_V_per_m2": -21.5, "asymmetry": 0.38, "isotope": "155Gd", "quadrupole_coupling_size_MHz": 659, "highest_NQR_line_MHz": 337}, "Np": {"Vzz_1e21_V_per_m2": null}, "O1": {"Vzz_1e21_V_per_m2": 2.04, "asymmetry": 0.77, "Vzz_axis": "at 85° to its shortest bond (to Gd)", "isotope": "17O", "quadrupole_coupling_size_MHz": 1.26, "highest_NQR_line_MHz": 0.347}, "O2": {"Vzz_1e21_V_per_m2": 2.03, "asymmetry": 0.51, "Vzz_axis": "towards a neighbouring Np", "isotope": "17O", "quadrupole_coupling_size_MHz": 1.26, "highest_NQR_line_MHz": 0.361}}}, "ground_state": {"method": "r²SCAN+U", "program": "dft", "energy_above_hull_meV_per_atom": 0, "magnetic_order": "ferrimagnetic", "kind_of_order_is_decided_in_this_method": false}, "notes_on_the_results": {"notes": ["In 10²¹ V/m², Vzz comes out as +52.5 (asymmetry 0.00) at Np. That isn't given as a value, since the f shell may be partly filled, and this calculation can't be relied on for which of its orbitals are filled.", "By Löwdin's projections, O1's p orbital along the axis of Vzz holds 1.64 electrons, and the two across it 1.67 each on average; O2's p orbital along the axis of Vzz holds 1.54 electrons, and the two across it 1.64 each on average. These counts move charge from anions to cations, so they compare only between sites with like neighbours, and to about 0.03 electron. In our tests an imbalance of under 0.2 electron followed the gradient poorly.", "The remaining notes are on the crystal's structure and ground state.", "The magnetic order is undecided, since the lowest states are too close to rank with confidence.", "The electrons with a U may settle in several states, and this is the lowest that a search found in this cell."]}, "run_times": {"this_property": ["r²SCAN+U single point with electric field gradients (19 atoms, 160 k-points, spin-polarised): 46 s on 16 vCPUs (AMD EPYC).", "r²SCAN+U single point (19 atoms, 160 k-points, spin-polarised): 49 s on 16 vCPUs (AMD EPYC).", "Together these used 25 vCPU-minutes."]}}